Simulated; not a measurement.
{"formula": "In2.5Ga4.5Te10", "space_group": "R32", "property": "random alloy", "of": {"alloy": "(In1-xGax)7Te10", "x": 0.643}, "method": {"name": "r²SCAN+rVV10 on a special quasirandom cell of 68 atoms, at 0 K and without the entropy of mixing; the gap is HSE06's without spin–orbit coupling, self-consistent on one k-point, plus what a dense mesh adds in the end members, and with degenerate band edges averaged", "program": "The DFT code, and icet 4.0 for the arrangement", "known_error": "In our tests on 150 semiconductors to which it gave 1 to 4 eV, HSE06 missed the measured gap by 0.3 eV on average, and was up to about 1 eV too narrow in ionic ones; in 15 alloys, mostly of tetrahedral semiconductors, its bowing was 0.2 eV off on average."}, "notes": ["A point with no name holds a band edge of an end member, and in the alloy may lie on a valley's slope.", "The gap with spin–orbit coupling is HSE06's, less the 0.08 eV that the coupling takes from the end members' gaps in r²SCAN+rVV10, in proportion.", "In so small a cell the nearest of the shared sites are filled in an ordered way, and not at random.", "The distances are means over each shared site's 4 nearest atoms.", "In is spread evenly over 3 kinds of site, though real atoms may prefer one.", "The formation energy is relative to α-Ga, fcc In and trigonal Te.", "Coordinates of k are in the reciprocal axes of the conventional cell."], "caution": "Some of these results are doubtful; see the notes after them.", "values": {"band_gap_eV": 1.68, "band_gap_with_spin_orbit_eV": 1.6, "gap_type": null, "valence_top_at": "near k = (0.33, 0, 0)", "conduction_bottom_at": "zone-boundary point k = (0.5, 0, 0.5)", "least_direct_gap_eV": 1.69, "gaps_to_the_conduction_edge_at_other_points_eV": {"near k = (0, 0.6, 0.48)": 1.71, "Γ": 1.88}, "bowing_at_this_x_eV": -0.01, "end_members_gaps_in_this_structure_eV": {"In7Te10": 1.72, "Ga7Te10": 1.59}, "mixing_energy_meV_per_atom": 4.9, "interaction_parameter_eV_per_shared_site": 0.051, "formation_energy_eV_per_atom": -0.396, "density_g_per_cm3": 5.51, "volume_Å3_per_atom": 33.26, "volume_above_vegards_law_percent": 0.4, "mean_nearest_neighbour_distances_Å": {"In–Ga": 2.62, "In–Te": 2.81, "Ga–Te": 2.65}}, "structure": {"cell": {"a": 14.616, "c": 18.337}, "sites": [[{"In": 0.357, "Ga": 0.643}, "6c", 0, 0, 0.0715], [{"In": 0.357, "Ga": 0.643}, "18f", -0.0027, 0.5822, 0.2511], [{"In": 0.357, "Ga": 0.643}, "18f", 0.0799, 0.886, 0.2695], ["Te", "6c", 0, 0, 0.3325], ["Te", "9d", 0.4102, 0, 0], ["Te", "9e", 0.831, 0, 0.5], ["Te", "18f", 0.0305, 0.5648, 0.3958], ["Te", "18f", 0.0513, 0.1935, 0.1296]], "relaxed_in": "r²SCAN+rVV10", "starting_structure": "one between the relaxed In7Te10 and Ga7Te10, both begun in the structure of In7Te10, which is a measured one from the Crystallography Open Database"}, "ground_state": {"method": "r²SCAN+rVV10", "program": "dft", "energy_above_hull_meV_per_atom": 5}, "notes_on_the_results": {"notes": ["The direct and indirect gaps are too close to tell which is the smaller.", "The bowing is of the gap from near k = (0.33, 0, 0) to zone-boundary point k = (0.5, 0, 0.5), which is 1.85 eV in In7Te10 and 1.59 in Ga7Te10.", "The structure is the supercell's average, in In7Te10's symmetry, and the atoms lie up to 0.21 Å from its sites. A learned potential took the relaxation's first steps, and DFT finished it."]}, "run_times": {"this_property": ["The learned potential PET-MAD, first guess at the structure, which DFT may not use, 2 runs (34 atoms): 11 to 15 s each on 4 vCPUs (AMD EPYC).", "r²SCAN+rVV10 single point (34 atoms, 3×3×3 k-mesh, spin-polarised): 28 s on 16 vCPUs (AMD EPYC).", "r²SCAN+rVV10 single point (34 atoms, 9 k-points): 32 s on 4 vCPUs (AMD EPYC).", "r²SCAN+rVV10 relaxation, 2 runs (34 atoms): 28 s (32 k-points, 2 steps) and 71 s (3×3×3 k-mesh, 9 steps) on 16 vCPUs.", "r²SCAN+rVV10 single point with band energies, 3 runs (34 atoms, 3×3×3 k-mesh): from 35 s (bands at 25 k-points) to 60 s (bands at 31 k-points) on 16 vCPUs (AMD EPYC), summing to 2.2 min.", "r²SCAN+rVV10+SOC single point with band energies (34 atoms, 9 k-points, bands at 9 k-points): 64 s on 16 vCPUs (AMD EPYC).", "r²SCAN+rVV10 single point, 5 runs (34 atoms): from 16 s (16 k-points) to 35 s (3×3×3 k-mesh, spin-polarised) on 16 vCPUs (AMD EPYC), summing to 2.2 min.", "r²SCAN+rVV10 relaxation, 3 runs: from 22 s (34 atoms, 2×2×2 k-mesh, 7 steps) to 1.9 min (68 atoms, 2×2×2 k-mesh, 6 steps) on 16 vCPUs (AMD EPYC), summing to 3.0 min.", "r²SCAN+rVV10 single point with band energies, 6 runs: from 11 s (34 atoms, 2 k-points, bands at 4 k-points) to 59 s (68 atoms, 1 k-point, bands at 10 k-points) on 16 vCPUs (AMD EPYC), summing to 3.6 min.", "The learned potential PET-MAD, relaxations of the shaken end members, with the choice of their supercell (68 atoms): 51 s on 4 vCPUs (AMD EPYC).", "HSE06 single point with band energies, 2 runs (34 atoms, bands at 4 k-points): 93 s (4 k-points) and 1.9 min (2×2×2 k-mesh) on 32 vCPUs (AMD EPYC).", "HSE06 single point with band energies, 2 runs (34 atoms, 2 k-points, bands at 4 k-points): 5.6 to 8.4 min each on 16 vCPUs (AMD EPYC).", "icet and the learned potential PET-MAD, search for a special quasirandom structure, and its relaxation to start DFT from (68 atoms): 71 s on 4 vCPUs (AMD EPYC).", "r²SCAN+rVV10+SOC single point with band energies, 2 runs (34 atoms, 2 k-points, bands at 4 k-points): 50 to 60 s each on 16 vCPUs (AMD EPYC).", "HSE06 single point with unfolded bands (68 atoms, 1 k-point, bands at 4 k-points): 24 min on 32 vCPUs (AMD EPYC).", "Together these used 23 vCPU-hours.", "Of these, the runs added for a random alloy's supercell (methods run: a learned potential, r²SCAN+rVV10, HSE06, r²SCAN+rVV10+SOC) used 23 vCPU-hours.", "A calculation may also rest on runs that weren't added for it.", "Its runs, timed or not, include those on its pure end members."]}}